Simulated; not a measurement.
{"formula": "CsFeMo2O8", "space_group": "P-3m1", "property": "magnetic ordering temperature, exchange couplings and magnons", "method": {"name": "r²SCAN+U (U = 2.5 eV on Fe and 2.7 eV on Mo) fit to collinear orders' energies, with a classical Monte Carlo", "program": "The DFT code and UppASD 6.0.2", "known_error": "On oxides and fluorides with a U it was mostly too low, and came within a quarter of the measured ordering temperature for 7 of 9 in our first test but only 1 of 11 in a second, where it gave 0.1 to 2 times the measured one, and it was far too high for a ferromagnetic iodide."}, "notes": ["These values belong to the calculated collinear order, which may well not be the real one, and another order would have others.", "The couplings are from the energies of collinear orders, with the relaxed crystal held. 6 runs were made, in cells of up to 24 atoms. The k-meshes have 24 to 36 points.", "The model leaves out anisotropy, which can hold a collinear order against a small gain.", "The Curie–Weiss temperature is much rougher than an ordering temperature, and can have the wrong sign where couplings compete.", "A coupling's neighbours are the number of such pairs that an atom of its first site has, on average.", "With the same couplings, quantum spins S would have mean-field and Curie–Weiss temperatures (S + 1)/S times as large as these classical ones.", "With a U the couplings and magnons may still be too strong. Classical spins order too low, which can hide that in the temperature.", "The remaining notes are on the crystal's structure and ground state.", "In our tests on oxides, the gap in r²SCAN with a U missed measured ones by 0.5 eV on average, and was about as often too wide as too narrow.", "r²SCAN+U can choose the wrong magnetic order, or give one to a crystal that really has none."], "caution": "Some of these results are doubtful; see the notes after them.", "values": {"neel_temperature_K": null, "mean_field_temperature_K": null, "curie_weiss_temperature_K": -2.6, "model_keeps_the_order": false, "magnon_bandwidth_meV": null, "mean_spins_with_what_they_induce_μB": {"Fe": 5.0}, "chief_couplings": [{"pair": "Fe–Fe", "distance_Å": 5.73, "neighbours": 6, "spins": "67% opposed", "J_meV": -0.11}]}, "structure": {"cell": {"a": 5.726, "c": 8.026}, "sites": [["Cs", "1a", 0, 0, 0], ["Fe", "1b", 0, 0, 0.5], ["Mo", "2d", "1/3", "2/3", 0.2856], ["O", "2d", "1/3", "2/3", 0.0708], ["O", "6i", 0.1626, 0.8374, 0.3535]], "relaxed_in": "r²SCAN+U (U = 2.5 eV on Fe and 2.7 eV on Mo)", "starting_structure": "a calculated one from the Materials Project"}, "ground_state": {"method": "r²SCAN+U", "program": "dft", "energy_above_hull_meV_per_atom": 0, "magnetic_order": "antiferromagnetic", "kind_of_order_is_decided_in_this_method": false}, "notes_on_the_results": {"notes": ["They are fitted to E = −Σ J e·e over pairs of unit vectors, so a positive J favours parallel spins. There are 2 couplings, out to 8.0 Å, which take in those of longer bonds. Of the couplings, 1 is too small to tell from none, and taken as none. The fit misses the energies by 0.01 meV per spin, where those energies span 0.46 meV per spin.", "All of one atom's couplings add up to: Fe +0.23 meV. In such a sum each counts as positive where it favours this order. In the model, parallel spins lie 0.46 meV per spin above this order, with the structure held.", "Cooled in UppASD, the model ends in a spiral or canted state, 0.06 meV per spin below this order. That gain is 33.3% of the cooled state's energy. In that state the Fe–Fe pairs at 5.73 Å that are parallel in this order have a mean cosine of −0.50, and the Fe–Fe pairs at 5.73 Å that are opposed in this order have a mean cosine of −0.50.", "In a classical Monte Carlo (UppASD) the cooled state orders at 0.41 K, against 1.3 K in mean field. Since that state isn't the collinear order that was calculated, neither of its temperatures is given as a value. In one direction its order has next to no stiffness, since its layers or chains are hardly coupled or since couplings cancel, and a lone layer or chain of such spins never quite orders. So the Monte Carlo's figure is only an estimate: the temperature at which the order spreads across the finite sample that was simulated, or across one of its layers. Whether and where the real crystal orders would depend on its anisotropy and on quantum fluctuations, which are left out.", "The remaining notes are on the crystal's structure and ground state.", "The magnetic order is undecided, since the lowest states are too close to rank with confidence.", "The gap depends on the order: in r²SCAN+U and on the same k-points, another state, with a net moment of 5.0 μB per formula unit, has a gap that is 0.20 eV narrower."]}, "run_times": {"this_property": ["r²SCAN+U single point, 4 runs (24 atoms, 24 k-points, spin-polarised): 8 to 10 s each on 16 vCPUs (AMD EPYC), summing to 35 s.", "r²SCAN+U single point, 2 runs (24 atoms, 36 k-points, spin-polarised): 16 to 21 s each on 4 vCPUs (AMD EPYC).", "UppASD, classical Heisenberg Monte Carlo temperature scan with the model's ground state (2 spins and 6 couplings per cell, supercells of some thousands of spins): 62 s on 16 vCPUs (AMD EPYC).", "Together these used 28 vCPU-minutes."]}}